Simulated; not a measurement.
{"formula": "EuBi2S4", "space_group": "Pnma", "property": "orbital make-up of the electronic states", "method": {"name": "r²SCAN, with Löwdin's projections of the states", "program": "our DFT code", "known_error": "In our tests on 61 crystals, our DFT code and VASP agreed within 0.05 eV on a centre and 1 point on a share nine times in ten, but another choice of orbitals often changes a share by 10 to 60% of itself, and typically moves a centre by 0.1 eV, or by 0.3 for an early metal's d and 0.7 for a metal's p."}, "notes": ["Our DFT code projects the states on free atoms' orbitals, made orthogonal by Löwdin's method, and our own script averages over energy, so counts and shares are approximate.", "A shell's centre is the mean energy of the middle 80% of its filled states, over all its element's atoms, and its marks are the means around their 10% and 90% points. Its count includes its share of the bonds, so a formally empty shell has one too.", "Energies are from the valence-band top, and states are counted down to −12 eV, or −17 for Eu 5d, Bi 6s, Bi 6p and S 3p. A shell may have gaps between its marks, so its centre is a mean and needn't be a level. Weight in a distant band can pull a mark far out, and the centre too.", "The shares of the highest filled and the lowest empty state are means over any states that are degenerate with them. Those within 0.3 eV can differ, since a flatter band nearby can outweigh that state.", "The rest of the states lies in shells that aren't named, such as most elements' outer s, or in no orbital, as between the atoms. Most metals' empty p shells aren't projected on, so their neighbours' counts and shares take in part of that weight.", "The d shell of Eu is wide enough to take in part of the neighbours' states, so its weight in the filled states can be too high.", "These states are calculated without spin–orbit coupling, which would split Bi 6p and Eu 4f, and could mix or swap the make-up of the band edges.", "The remaining notes are on the crystal's structure and ground state.", "r²SCAN can make the volume of a compound of divalent Eu 5% too small.", "r²SCAN puts europium's filled 4f states too high, so the real gap may be much wider than r²SCAN's.", "r²SCAN can choose the wrong magnetic order, or give one to a crystal that really has none."], "caution": "The crystal's structure or ground state is in some doubt; see the notes after the results.", "values": {"filled_shells": {"Eu 5d": {"electrons_per_atom": 1.4, "centre_eV": null, "lower_mark_eV": null, "upper_mark_eV": -2.5}, "Eu 4f": {"electrons_per_atom": 6.9, "centre_eV": -0.11, "lower_mark_eV": -0.2, "upper_mark_eV": 0.0}, "Bi 6s": {"electrons_per_atom": 1.9, "centre_eV": -11.46, "lower_mark_eV": -15.0, "upper_mark_eV": -4.5}, "Bi 6p": {"electrons_per_atom": 2.1, "centre_eV": null, "lower_mark_eV": null, "upper_mark_eV": -3.2}, "S 3p": {"electrons_per_atom": 4.7, "centre_eV": -3.74, "lower_mark_eV": -6.0, "upper_mark_eV": -2.3}}, "shares_within_0.3_eV_of_the_valence_band_top_percent": {"Eu 4f": 97, "Bi 6p": 1, "S 3p": 1}, "shares_within_0.3_eV_of_the_conduction_band_bottom_percent": {"Bi 6p": 56, "S 3p": 16, "Eu 4f": 9, "Eu 5d": 4, "Bi 6s": 1, "the rest": 14}, "shares_of_the_highest_filled_state_percent": {"Eu 4f": 93, "S 3p": 5, "Bi 6p": 2, "the rest": 1}, "shares_of_the_lowest_empty_state_percent": {"Bi 6p": 51, "S 3p": 15, "Eu 4f": 13, "Eu 5d": 5, "Bi 6s": 1, "the rest": 15}, "other_spins_edge_below_the_valence_band_top_eV": 1.58, "other_spins_edge_above_the_conduction_band_bottom_eV": 0.0, "top_and_bottom_have_opposite_spins": false}, "structure": {"cell": {"a": 11.653, "b": 4.082, "c": 14.579}, "sites": [["Eu", "4c", 0.2319, 0.25, 0.1533], ["Bi", "4c", 0.3878, 0.25, 0.405], ["Bi", "4c", 0.4356, 0.25, 0.8916], ["S", "4c", 0.1755, 0.25, 0.514], ["S", "4c", 0.2409, 0.25, 0.8005], ["S", "4c", 0.4448, 0.25, 0.59], ["S", "4c", 0.4847, 0.25, 0.2118]], "relaxed_in": "r²SCAN", "starting_structure": "a calculated one from the Materials Project"}, "ground_state": {"method": "r²SCAN", "program": "our DFT code", "energy_above_hull_meV_per_atom": 20, "magnetic_order": "ferromagnetic", "kind_of_order_is_decided_in_this_method": false}, "notes_on_the_results": {"notes": ["Part of Eu 5d lies far down, among the s bands, which pull its lower mark down to −14.2 eV, and can pull its centre too, which comes out at −6.14 eV, so neither is given as a value.", "Part of Bi 6p lies far down, among the s bands, which pull its lower mark down to −13.0 eV, and can pull its centre too, which comes out at −5.71 eV, so neither is given as a value.", "The remaining notes are on the crystal's structure and ground state.", "Learned potentials relaxed some other structures of this formula and put them higher, and DFT didn't calculate them, so one may still be lower.", "The magnetic order is undecided, since the lowest states are too close to rank with confidence."]}, "run_times": {"this_property": ["Our DFT code, r²SCAN single point with density of states (28 atoms, 81 k-points, 280-point k-mesh for the density of states, spin-polarised): 4.6 min on 16 vCPUs (AMD EPYC)."]}}